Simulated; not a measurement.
{"step": "SiH2Cl2* → SiHCl2* + H*", "covered_by": "acac*, 3 in the cell, or 1.9 a nm²", "abbreviations": {"acac": "acetylacetonate, C5H7O2"}, "face": "NiSi(111)", "about": "Part of a network of reactions for the thermal atomic layer deposition of NiSi on itself. The slab was cut from the crystal at rev-vdW-DF2's lattice (a = 5.156, b = 3.364, c = 5.600 Å), and is 8.2 Å thick, with its lowest 57% of atoms held and Ni and Si outermost. In rev-vdW-DF2 it had the lowest surface energy, by only 1 to 3%, of 39 endings of 9 low-index faces that aren't polar, each in its smallest cell, at chemical potentials midway between those of the film's equilibria with its two neighbouring solids. In rev-vdW-DF2's tests of this slab with Cl, CO and an adatom, a finer k-mesh than the energies' moved an energy of adsorption by up to 0.01 eV (0.8%), a wider cell (where the site was the same) by 0.009 eV (0.7%), and more held layers by 0.03 eV (2.3%), where the percentages are of those energies' mean size.", "method": "Plane-wave PAW DFT in our DFT code. rev-vdW-DF2 made the structures and vibrations, from starts that learned potentials proposed, and r²SCAN+rVV10, optB88-vdW and RPBE are single points on those structures. optB88-vdW is close kin to rev-vdW-DF2, so their agreement shows little. RPBE has no dispersion, so it binds large fragments too weakly, to the slab and to each other. A star marks what is adsorbed. Energies are electronic, with no zero-point energy unless they say so. PET-MAD ran with D3 dispersion. The slab is Ni56Si64, with its lowest 68 atoms held, in a cell of 1.54 nm² by 25 Å, with a dipole correction. Its k-mesh is 2×2 shifted for structures and 3×3 shifted for energies, which are extrapolated from a Gaussian smearing of 0.2 eV. Each energy had a search for lower electronic states. rev-vdW-DF2's also tested for a magnet, and the other methods have spin only where it found one. In a bond or a structure the slab's atoms are marked (s) and the layer's (l), and z is from the slab's highest atom under the layer alone. Atoms count as bonded within 1.22 times the sum of their covalent radii plus 0.1 Å, and hollows of different stacking aren't told apart. Wavenumbers are with the slab held still, so by the reduced mass the stretch of a bond to one of its atoms is too low, by up to about half where that atom is much the lighter. The layer is held still too, so the stretch of a heavy atom's bond to one of its light atoms can be several times too low. The layer's copies are spectators, and whatever the equation names is added to them. Every structure has that same count, which stay whole on the slab but are arranged anew, and its energy is taken against the layer alone, as its own search arranged it, which needn't be the lowest way. What is added can squeeze the spectators into the rest of a small cell, which can cost more than on a wide face at this coverage. Only a metal atom that is added, bare or in a complex, may bond to spectators, and not if one of its ligands is their like. Any other bond to one counts as another species, and so as another step. Whether such a layer would form, or last at a process's temperature, isn't tested here. Each reactant and product is at its lowest found, in a cell of its own with the whole layer. But SiH2Cl2* was sought by landing the free molecule, so a lower form may lie behind a barrier. A path may pass through such a form, and the values still count from the given one.", "the_layer_alone_in_rev-vdW-DF2": {"copies_by_their_bonds": {"C to 1 Ni; C to 1 Si; O to 1 Si (×2)": 2, "C to 1 Si (×2); O to 1 Ni; O to 1 Si": 1}}, "search": "The learned potential PET-MAD began 18 scans and 40 guesses with the bonds half made, tried tops in 64 further arrangements of the spectators, and refined the lowest. DFT tried 2 of its lowest paths, and a lower one may exist. Moves between sites, of the spectators too, are taken to be faster than the step.", "known_errors": ["Against 15 barriers of small molecules on Ru, Rh, Ir and NiAl, derived from measurements (three are those of functionals that match molecular beams, one of them RPBE), the mean absolute error was 0.41 eV (46% of the mean size) in rev-vdW-DF2, 0.50 (55%) in r²SCAN+rVV10, 0.35 (39%) in optB88-vdW and 0.16 (18%) in RPBE. On average rev-vdW-DF2 put the 7 from the gas 0.56 eV (77%) too low, the 5 splittings on the surface 0.29 eV (31%) too low and the 3 recombinations 0.28 eV (22%) too high. In rev-vdW-DF2, 29 differences between them of over 0.2 eV (0.87 on average) were 58% off, and 86% had the right sign. So rev-vdW-DF2 missed our pass mark (0.2 eV and 25%, with differences under 50% off and 85% right in sign). RPBE met it. Trends between faces are barely tested. No measured case had a halogen, a precursor or a large ligand, or was on Mo or a silicide.", "That check is of clean faces. Among spectators only two values were checked, water's binding among O on Ru and CO's barrier to burning among O on Rh (with 0.44 of a layer, against the measured 0.5), and the mean absolute error was 0.18 eV (20% of the mean size) in rev-vdW-DF2, 0.33 (37%) in r²SCAN+rVV10, 0.18 (21%) in optB88-vdW and 0.27 (30%) in RPBE. These are too few for a pass.", "A lower arrangement may exist. A fragment that is no step's reactant has seldom had such a start.", "Of 161 random states and tops on covered faces, a search twice as long from another seed found one lower by over 0.1 eV for 29 (18%), by 1.12 eV at most, and only a higher one for 25. It found one for 1 of the 2 that had none.", "In 14 random cases with no spin in the narrower cells, VASP's r²SCAN+rVV10 gave the saddles' heights over their two ends within 0.008 eV of this program's on average (1.0% of their mean size), and 0.04 eV at worst."], "outcome": "The top is a saddle that was converged on DFT's forces, with a negative curvature along its mode. DFT relaxations from its two sides gave the structures before and after it. Those could stop at 0.05 eV/Å, so either may be a shelf and no true minimum.", "top_above_the_reactants_eV": {"covered": {"rev-vdW-DF2": 0.02, "r²SCAN+rVV10": 0.02, "optB88-vdW": 0.02, "RPBE": 0.04, "range": "0.02 eV, of values near zero (0.00 eV without RPBE)"}, "clean": {"rev-vdW-DF2": 0.18, "r²SCAN+rVV10": 0.16, "optB88-vdW": 0.27, "RPBE": 0.28}}, "top_above_the_free_molecule_eV": {"covered": {"rev-vdW-DF2": -0.5, "r²SCAN+rVV10": -0.63, "optB88-vdW": -0.46, "RPBE": 0.59, "range": "1.22 eV, 224% of their mean size (0.17 eV without RPBE)", "signs": "differ, but only by RPBE's"}, "clean": {"rev-vdW-DF2": -0.22, "r²SCAN+rVV10": -0.26, "optB88-vdW": -0.22, "RPBE": 0.48}}, "top_above_the_products_eV": {"covered": {"rev-vdW-DF2": 1.01, "r²SCAN+rVV10": 1.08, "optB88-vdW": 1.16, "RPBE": 1.16, "range": "0.15 eV, 14% of their mean size (0.15 eV without RPBE)"}, "clean": {"rev-vdW-DF2": 1.45, "r²SCAN+rVV10": 1.63, "optB88-vdW": 1.51, "RPBE": 1.48}}, "reaction_energy_eV": {"covered": {"rev-vdW-DF2": -1.0, "r²SCAN+rVV10": -1.06, "optB88-vdW": -1.14, "RPBE": -1.12, "range": "0.14 eV, 13% of their mean size (0.14 eV without RPBE)", "signs": "agree"}, "clean": {"rev-vdW-DF2": -1.27, "r²SCAN+rVV10": -1.47, "optB88-vdW": -1.24, "RPBE": -1.21}}, "rise_of_the_top_from_the_clean_face_eV": {"rev-vdW-DF2": -0.28, "r²SCAN+rVV10": -0.37, "optB88-vdW": -0.24, "RPBE": 0.1, "range": "0.47 eV, 190% of their mean size (0.13 eV without RPBE)", "signs": "differ, but only by RPBE's"}, "entrance": "PET-MAD pressed the molecule through the layer onto the slab and lifted it off in several ways, and DFT relaxed only the highest point of the lowest one or two, with the height of its centre held and springs that keep its bonds from stretching far, which can raise it. A point whose layer then moved by over 0.8 Å is passed over, so the easiest way in may be lower. It lay 5.9 Å from the slab, and at -0.17 eV against the free molecule in rev-vdW-DF2. So no clear barrier over the gas was seen, but the potential may hide one further in. The layer moved by up to 0.3 Å in that relaxation, so a point further in may lie higher.", "rates": {"about": "By transition-state theory, at kT/h over the highest in free energy of the top and the two sides, with no tunnelling, diffusion or count of equivalent paths. Where two fragments meet, a constant is per site, and is to be multiplied by both coverages. The adsorbate's atoms vibrate harmonically on a rigid slab, with imaginary modes and those under 50 cm⁻¹ raised to that, which understates the entropy of what is loosely bound. They leave out the layer's own vibrations and the entropy of its arrangements.", "°C": [200, 300, 400], "forward": {"rev-vdW-DF2_zero_point_change_to_the_top_eV": -0.03, "rev-vdW-DF2_prefactor_over_the_top_at_300_°C_per_s": "7.7e+12", "log10_rate_constant_per_s": {"rev-vdW-DF2": [13.0, 13.0, 13.0], "r²SCAN+rVV10": [13.0, 13.0, 13.0], "optB88-vdW": [12.9, 13.0, 13.0], "RPBE": [12.8, 12.8, 12.9], "range": [0.2, 0.2, 0.1], "range_without_RPBE": [0.1, 0.0, 0.0]}}, "backward": {"rev-vdW-DF2_zero_point_change_to_the_top_eV": -0.06, "rev-vdW-DF2_prefactor_over_the_top_at_300_°C_per_s": "7.8e+12", "log10_rate_constant_per_s": {"rev-vdW-DF2": [2.7, 4.5, 5.8], "r²SCAN+rVV10": [2.0, 3.9, 5.3], "optB88-vdW": [1.2, 3.3, 4.7], "RPBE": [1.2, 3.3, 4.7], "range": [1.5, 1.2, 1.1], "range_without_RPBE": [1.5, 1.2, 1.1]}}, "from_the_gas": {"about": "Of an ideal gas that is trapped at every collision, and then either leaves or takes this step, on 15 sites a nm². It assumes a free way to where the path begins, which may be a ready hole in the layer, so the real chance may be orders of magnitude lower.", "collisions_per_site_and_s_at_10_Pa": [8000.0, 7300.0, 6700.0], "log10_chance_per_collision_if_the_way_in_is_free": {"rev-vdW-DF2": [0.0, -0.1, -0.2], "r²SCAN+rVV10": [0.0, 0.0, 0.0], "optB88-vdW": [0.0, -0.1, -0.3], "RPBE": [-9.9, -8.7, -7.9], "range": [9.9, 8.7, 7.9], "range_without_RPBE": [0.0, 0.1, 0.3]}}}, "in_rev-vdW-DF2": {"apart": {"SiH2Cl2*": "Si to 1 Ni and 2 Si; H to 1 Ni", "SiHCl2*": "Si to 1 Si", "H*": "H to 1 Si"}, "along_the_path": {"before": {"eV_against_the_top_on_the_structures_mesh": -0.01, "parting_Si2–H3_Å": 1.79, "bonded": "Si to 1 Ni and 2 Si; H to 1 Ni"}, "top": {"eV_against_the_top_on_the_structures_mesh": 0.0, "parting_Si2–H3_Å": 2.1, "bonded": "Si to 1 Ni and 2 Si; H to 1 Ni"}, "after": {"eV_against_the_top_on_the_structures_mesh": -0.15, "parting_Si2–H3_Å": 3.09, "bonded": "Si to 1 Ni and 2 Si; H to 1 Ni and 1 Si"}}, "at_the_top": {"bonds_to_the_slab_Å": {"Si2–Ni(s)": [2.32], "Si2–Si(s)": [2.65, 2.85], "H3–Ni(s)": [1.49]}, "own_bonds_Å": {"Cl1–Si2": 2.12, "Si2–H4": 1.52, "Si2–Cl5": 2.12}, "bader_charge_e": -0.25, "bader_charges_e": {"Cl1": -0.73, "Si2": 2.0, "H3": -0.16, "H4": -0.61, "Cl5": -0.74}, "work_function_eV": {"the_layer_alone": 3.85, "with_it": 4.21}, "wavenumbers_cm-1": "270i 53 62 86 107 123 204 261 441 445 461 676 731 1934 1959", "to_the_nearest_spectators_Å": ["H3–H(l) 1.99", "Cl5–H(l) 2.83", "Cl5–H(l) 2.86"], "structure_Å": "Cl1 0.00 0.00 3.09; Si2 1.64 0.67 1.93; H3 2.35 -1.18 1.24; H4 1.34 2.15 1.81; Cl5 3.20 0.59 3.36; Si(s) -0.14 0.48 -0.29; Ni(s) 1.89 -0.55 -0.03; Si(s) 3.25 1.32 -0.07; H(l) 2.79 -2.23 2.88; H(l) 4.21 3.11 2.56; H(l) 5.05 -1.20 2.10"}}, "notes": ["SiH2Cl2* is bound differently on the clean face (no bond to the slab), so the two faces' values are of unlike states.", "Some of the clean face's values are from a cell of another width.", "The two faces' tops are bound in unlike ways, so their difference includes a change of path.", "In RPBE the reactant lies above the free molecule at this structure, so barriers and rates from that state mean little there."], "run_times": ["a search for a fragment's layers with the learned potential PET-MAD (190 atoms): 1,984 s on 16 vCPUs (AMD EPYC).", "anneals by molecular dynamics, and relaxations with a learned potential, and not DFT (162 atoms): 159 s on one shared H100.", "relaxations with a learned potential, and not DFT (162 atoms): 2 s on one shared H100.", "rev-vdW-DF2 relaxation of a slab in our DFT code, 4 runs (162 atoms): 160 to 664 s each on 16 vCPUs (AMD EPYC).", "rev-vdW-DF2 single point on a slab in our DFT code, with a search for lower electronic states, 4 runs (162 to 167 atoms): 59 to 1,327 s each on 16 vCPUs (AMD EPYC, Intel Xeon).", "a search for a fragment's poses with the learned potential PET-MAD (125 atoms): 690 s on 16 vCPUs (AMD EPYC).", "a search for a step's saddles with the learned potential PET-MAD, 2 runs (125 to 167 atoms): 2,945 to 4,486 s each on 16 vCPUs (AMD EPYC, Intel Xeon).", "a search for a fragment's poses among spectators with the learned potential PET-MAD (167 atoms): 2,536 s on 16 vCPUs (Intel Xeon).", "rev-vdW-DF2 search for a saddle and its ends in our DFT code, with the learned potential PET-MAD choosing the steps (167 atoms): 945 s on 16 vCPUs (AMD EPYC).", "r²SCAN+rVV10 single point on a slab in our DFT code, with a search for lower electronic states, 2 runs (162 to 167 atoms): 297 to 350 s each on 16 vCPUs (AMD EPYC).", "optB88-vdW single point on a slab in our DFT code, with a search for lower electronic states, 2 runs (162 to 167 atoms): 77 to 142 s each on 16 vCPUs (AMD EPYC).", "RPBE single point on a slab in our DFT code, with a search for lower electronic states, 2 runs (162 to 167 atoms): 61 to 91 s each on 16 vCPUs (AMD EPYC, Intel Xeon).", "rev-vdW-DF2 force constants of an adsorbate by finite differences in our DFT code (167 atoms): 1,669 s on 16 vCPUs (Intel Xeon)."]}